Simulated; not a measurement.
{"film": "amorphous In–Ga–Zn oxide (In:Ga:Zn = 1:1:2)", "defect": "one H in an oxygen vacancy", "method": "Plane-wave PAW DFT in VASP 6.6.1, with the potentials In_d, Ga_d_GW, Zn, O and H, at 450 eV, in a periodic amorphous cell of about 72 metal atoms, made self-consistent at the one k-point (¼, ¼, ¼). Each run begins with a rough one in PBEsol, which in a charged cell gives a BRMIX warning, as it starts from neutral atoms. Every run is a single point at a structure that r²SCAN relaxed in our DFT code, in a cell that a learned potential had quenched. A defect's structure is a minimum from a search about one site. It needn't be the lowest there, nor its charge the stable one. The cell has one defect for about 100 O, and a uniform background cancels any charge. Its O are matched to the perfect film's by the least movement, which also names any vacant site, and a distance from the defect is from the nearest of that site and its H. r²SCAN and LAK are meta-GGAs, and HSE06 is a screened hybrid. A quadrupole coupling, as NMR sees it, is C_Q = eQV_zz/h, where V_zz is the largest principal value in size of the electric field gradient at the nucleus, with the atoms at rest and no spin. η is that tensor's asymmetry, from 0 to 1, and near 1 the sign of C_Q means little. Q is 2.85783 for ²H, −25.58 for ¹⁷O, 772 for ¹¹⁵In, 107 for ⁷¹Ga and 122 for ⁶⁷Zn, in mb (Pyykkö, Mol. Phys. 116, 1328, 2018), the last good to 8%. The cores are frozen, so their polarisation is left out. The atoms described are any H, any hydroxyl's O, the nearest metal to any H on metal and, where electrons are trapped, the nearby metal or pair of metals whose spheres gain most s electrons in r²SCAN. Beside an H, those must also match the metals that hold the electrons in our DFT code. If that leaves no O or no metal, the most changed one is added, which is that within 4 Å whose 1s level the defect moves most, up or down. In, Ga and Zn count as bonded to O within 2.65, 2.35 and 2.5 Å, and to H within 2.45, 2.2 and 2.25, and H to O within 1.3.", "film's_making": "The film is modelled by 8 cubic, periodic and stoichiometric cells of 162 atoms, with no surface and no hydrogen of their own. A learned potential cooled each from a melt, at 30 K/ps from 1,900 to 700 K, at no pressure. Most compositions were cooled more slowly, but those like this one then tend to crystallise. r²SCAN relaxed the cells to zero pressure, though a cube keeps a shear stress of about 1 GPa, and aged them: it put a vacancy (neutral, and +2) or a proton at each O, or a hydride beside each metal atom, relaxed, undid that and relaxed again, and kept any form that was over 0.04 eV lower with no O–O or metal–metal bond. A wider search can still find lower ones. A sputtered or ALD film isn't made so, and its structure may differ.", "known_errors": "Against PySCF's r²SCAN with all electrons in 11 small molecules, the gradients at In, Ga and Zn were on average 10 to 12% too small with the usual potentials, and 2 to 4% with semicore ones, which free the next s and p shells. With either they were about 4% too small at O, and 3% too large at H. In four cells of amorphous InGaZnO₄, semicore potentials raised In's by 10%, Ga's by 9% and Zn's by 4%. No value here is corrected for that. In five defects' cells with the usual potentials, a cutoff of 600 eV or four k-points moved an element's in r²SCAN by under 1% on average. No larger cell was tried, and no second code has repeated a film.", "lab_check": "Against seven measured couplings of Zn, Ga and O in crystalline oxides and hydroxides, r²SCAN's median miss was 20%, which misses our bar of 15%, LAK's 20% and HSE06's 18%. r²SCAN's were 20 to 26% too small at three Ga, 43% at the one Zn, and up to 17% too large at three O. With semicore potentials, which we tried afterwards, its median miss was 18%. We found none at In or H, or in a film.", "series": "Quadrupole couplings: single H atoms in oxygen vacancies in amorphous In–Ga–Zn oxide (In:Ga:Zn = 1:1:2)", "cell": {"name": "cell 6, site 156", "atoms_with_no_defect": "In18 Ga18 Zn36 O90", "side_Å": 12.8, "film's_density_g/cm³": 5.67}, "charge": "+1", "hydrogen_is": "H on metal", "metals_about_the_vacant_site_in_the_perfect_film": "Ga2Zn", "atoms_within_4_Å_of_the_defect_or_described_below,_by_their_numbers_in_this_cell,_xyz_in_Å": "the vacant site: 0.20 0.09 -0.45; H 161: 0.00 0.00 0.00; Ga 35: 1.11 1.04 0.75; Ga 19: -1.16 -1.17 0.63; O 144: 0.64 0.49 2.47; O 111: 2.77 0.58 0.10; O 153: -2.40 -1.06 -0.73; O 108: -1.80 2.09 -0.74; O 147: -0.30 -2.78 0.64; O 98: -2.12 -0.54 2.03; O 131: 0.64 2.86 0.61; O 95: 2.26 -2.26 -0.19; Ga 21: -2.81 0.62 -1.32; O 140: 0.01 -2.28 -2.69; Zn 63: 0.85 -3.12 -1.16; Zn 61: 3.38 -0.95 -1.07; Zn 40: -1.17 0.52 3.28; O 137: -2.16 0.73 -3.03; O 73: 0.52 2.72 -2.87; Zn 41: -1.41 2.47 -2.67; Ga 31: -1.06 3.54 0.03; Ga 23: 0.79 -1.37 -4.07", "about_this_form": ["The film doesn't go back once this defect is undone, so its changes include a lasting rearrangement."], "nuclei": [{"nucleus": "²H of atom 161", "is": "an H on metal", "neighbours_(and_how_many_O_each_metal_has)": "Ga at 1.70 Å (3 O), Ga at 1.76 Å (3 O); nearest O at 2.60 and 2.73 Å", "C_Q_MHz": {"r²SCAN": 0.073, "LAK": 0.076, "HSE06": 0.076}, "η": {"r²SCAN": 0.25, "LAK": 0.25, "HSE06": 0.25}}, {"nucleus": "¹⁷O of atom 153", "is": "the most changed O within 4 Å", "neighbours_(and_how_many_O_each_metal_has)": "Ga at 1.84 Å (4 O), Ga at 1.85 Å (3 O), In at 2.13 Å (6 O)", "from_the_defect_Å": 2.73, "in_the_perfect_film": "Ga at 1.86 Å (4 O), Ga at 1.87 Å (4 O), In at 2.10 Å (6 O)", "moved_from_there_Å": 0.19, "in_the_perfect_film_in_r²SCAN": {"C_Q_MHz": 5.96, "η": 0.32}, "C_Q_MHz": {"r²SCAN": 5.98, "LAK": 5.61, "HSE06": 6.17}, "η": {"r²SCAN": 0.23, "LAK": 0.25, "HSE06": 0.21}}, {"nucleus": "⁷¹Ga of atom 35", "is": "the nearest metal to an H on metal", "neighbours": "O at 1.85, 1.86 and 1.88 Å; H at 1.70 Å; nearest metal Ga at 3.14 Å", "from_the_defect_Å": 1.7, "in_the_perfect_film": "O at 1.84, 1.87, 1.87 and 1.91 Å; nearest metal Zn at 3.11 Å", "moved_from_there_Å": 0.16, "in_the_perfect_film_in_r²SCAN": {"C_Q_MHz": 6.2, "η": 0.7}, "C_Q_MHz": {"r²SCAN": 16.2, "LAK": 16.3, "HSE06": 17.2}, "η": {"r²SCAN": 0.65, "LAK": 0.65, "HSE06": 0.65}}], "other_atoms_within_4_Å": {"columns": "the atom (and its neighbours), its distance from the defect in Å, C_Q in MHz in the perfect film in r²SCAN, the same here in r²SCAN, LAK and HSE06, and η here in r²SCAN", "rows": ["Ga 19 (3 O and 1 H, was 4 O) 1.76 -10.6 24.7 24.7 25.9 0.84", "O 144 (Ga2Zn) 2.60 5.14 5.14 4.69 5.36 0.58", "O 111 (InGaZn) 2.68 -4.41 -5.45 -5.14 -5.67 0.81", "O 108 (Ga2Zn) 2.84 -6.22 -5.67 -5.30 -5.87 0.81", "O 147 (Ga2Zn) 2.87 -4.05 -4.57 -4.30 -4.74 0.36", "O 98 (GaZn2) 2.98 4.58 -4.39 -4.11 -4.58 0.98", "O 131 (Ga2Zn) 2.99 4.56 5.00 4.68 5.20 0.69", "O 95 (GaZn2) 3.14 6.13 5.94 5.54 6.09 0.82", "Ga 21 (4 O) 3.17 -17.0 13.8 13.8 14.3 0.61", "O 140 (InGaZn) 3.26 5.00 5.01 4.72 5.14 0.44", "Zn 63 (5 O) 3.35 -23.1 -21.7 -22.1 -22.5 0.22", "Zn 61 (4 O) 3.40 -17.2 -18.8 -19.0 -19.5 0.55", "Zn 40 (4 O) 3.52 -20.7 -18.2 -18.4 -19.1 0.04", "O 137 (GaZn2) 3.55 5.44 5.25 4.89 5.42 0.48", "O 73 (Ga2Zn) 3.58 6.82 6.83 6.50 6.97 0.72", "Zn 41 (4 O) 3.62 23.7 -15.2 -15.5 -15.8 0.33", "Ga 31 (4 O) 3.70 14.0 10.0 10.1 10.5 0.52", "Ga 23 (4 O) 3.95 -23.2 -24.8 -24.8 -25.9 0.50"]}, "run_times": ["r²SCAN ground state, with core levels and field gradients, in VASP, 2 runs (162 atoms): 575 to 601 s each on 16 vCPUs (AMD EPYC, Intel Xeon).", "LAK ground state, with core levels and field gradients, in VASP (162 atoms): 608 s on 16 vCPUs (AMD EPYC).", "HSE06 ground state, with core levels and field gradients, in VASP (162 atoms): 3,592 s on 16 vCPUs (Intel Xeon)."]}